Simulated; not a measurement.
{"what": "Modifying a surface, as before an etch: OH replaced by Cl, on β-Si₃N₄(0001) with 6.0 OH and 6.0 NH per nm²", "coverage": "6 exchanges in the cell, which is 4.0 per nm², or 2 for each (1×1) cell of the unreconstructed face", "series": "The coverage changes, through 1, 3, 6 and 9 in the cell.", "method": "Plane-wave PAW DFT in our DFT code, with a smooth cutoff centred on 570 eV, a Γ-centred 2×2 mesh, a dipole correction, and Gaussian smearing of 0.02 eV, extrapolated to zero. Slabs and gases were relaxed in r²SCAN+rVV10. RPBE, rev-vdW-DF2 and HSE06 are single points on the r²SCAN+rVV10 structures and lattice, and of those only rev-vdW-DF2 has dispersion. The cell keeps the untreated lattice, so a modified layer can be strained. Energies have no zero-point, thermal or spin–orbit terms, and none is a barrier. Each slab's energy had a search for lower electronic states, spin-polarised ones included (a lighter one in HSE06). Each gas is the lowest of a few shapes, in each functional's own lowest spin, which needn't be the measured ground state.", "starting_surface": "H₃₆N₆₀O₉Si₄₅, over 149.9 Å². The slab was cut from the bulk crystal, with five atomic planes. Its lowest layers are held at the bulk's places, and their cut bonds are capped with H. Its top was annealed with the learned potential PET-MAD-S 1.6, and r²SCAN+rVV10 then chose among several forms. The crystal's own narrow channels run straight through the slab, to its held back. Its lowest empty level lies at its back.", "search": "Basin hopping with short anneals, on the learned potentials PET-MAD-XS and PET-MAD-S (1.6), which have no spin, tried 7,590 structures, with the added atoms on the surface, in its bonds and beneath it. The lowest structures with other added elements were also tried here, first on a learned potential. The surface's own atoms could move, but none was added or lost beyond the exchange, which fixes only the net composition. A structure didn't count if a molecule had come off (but for a hydride that hydrogen bonds hold), if two like added atoms had bonded, if one lay among the held atoms, or if it stood over 6 Å above the starting top. DFT calculated 16 of them and relaxed 12, with PET-MAD-S choosing the optimiser's steps. The lowest in this cell needn't be the real surface's form, nor one that it can reach.", "known_errors": "This surface's values haven't been checked against measurements. On elemental metals, r²SCAN+rVV10 overbound 14 measured adatoms by a mean 12% of their bonds (0.41 eV), and RPBE erred by 5%. Against nine measured enthalpies of reactions among main-group gases, the bare electronic energies were off by a mean 2% (0.16 eV) in r²SCAN+rVV10, 8% in RPBE, 5% in rev-vdW-DF2 and 2% in HSE06. Against four of tungsten's fluorides, which also lack spin–orbit coupling, r²SCAN+rVV10 overbound by a mean 7% (0.9 eV). Removal energies haven't been checked against measurements, and aren't etch rates. They can jump by several eV between coverages, with how well the hole heals. Of about 1,600 whose remaining atoms another calculation also reached, a fifth were over 10% lower with the rest in its lowest known form. RPBE's removal energies can be far below the others'. In one test each on Si, TiN and HfO₂, relaxing the slabs in RPBE at its own volume raised them by 1, 5 and 19% (up to 0.65 eV), which closed under a fifth of that difference. A second search, twice as hard and from another seed, ended over 0.05 eV a cell above or below the first in 3 of 78 plain overlayers, and in 33 of 76 rebuilt layers. Those 33 differed by a median 3% of the mean reaction energy (0.04 eV), and four by over 10%. On the same structures and one k-point, VASP differed from our DFT code by a mean 0.7% in both 173 reaction energies (0.01 eV) and 100 removal energies (0.03 eV).", "lowest_structure_in_r²SCAN+rVV10": "The added atoms lie on the surface, and break none of its back bonds.", "reaction_energies_eV (negative is downhill)": [{"reaction": "OH(surface) + HCl(g) → Cl(surface) + H₂O(g)", "mean_from_the_starting_surface": {"r²SCAN+rVV10": 0.26, "RPBE": 0.24, "rev-vdW-DF2": 0.23, "HSE06": 0.27}, "methods_on_its_sign": "they agree", "mean_from_3_to_6_in_the_cell": {"r²SCAN+rVV10": 0.26, "RPBE": 0.25, "rev-vdW-DF2": 0.23, "HSE06": 0.27}}, {"reaction": "OH(surface) + 1/2 Cl₂(g) → Cl(surface) + 1/2 O₂(g) + 1/2 H₂(g)", "mean_from_the_starting_surface": {"r²SCAN+rVV10": 1.78, "RPBE": 1.7, "rev-vdW-DF2": 1.79, "HSE06": 1.9}, "methods_on_its_sign": "they agree"}], "the_modified_layer": {"about": "All in r²SCAN+rVV10, as means over each group. For the surface's own atoms, two numbers are the values before and after the modification. Bonds are judged by distance. A back bond joins two of the starting surface's atoms, other than H and terminal groups, and counts as broken once it's 25% longer or another atom has gone into it. ICOHP (more negative for a stronger covalent bond, and not a bond energy) and the bond order ICOBI come from our DFT code's own, still provisional projection, and compare only between bonds of the same elements. Bader's charges are left out where their basins are in doubt. Löwdin's depend on the projection, and show only trends.", "added_atoms": [{"atoms": "6 Cl, bonded to 1 Si", "height_over_those_Å": 1.8, "Bader_charge_e": -0.79, "Löwdin_charge_e": -0.25, "Cl–Si": {"length_Å": 2.071, "ICOHP_eV": -7.45, "ICOBI": 0.84}}], "lowest_and_highest_added_atom_over_the_starting_top_Å": [0.47, 0.47], "mean_distance_to_the_nearest_like_added_atom_Å": {"Cl": 4.23}, "the_surface's_atoms": [{"atoms": "6 Si, bonded to 1 Cl of the added atoms", "rise_Å": -0.02, "Bader_charge_e": [3.25, 3.18], "change_of_Löwdin_charge_e": -0.16, "back_bonds_an_atom": {"before": 3.0, "kept": 3.0}, "kept_back_bonds": {"to": "N", "length_Å": [1.724, 1.711], "ICOHP_eV": [-8.18, -8.18], "ICOBI": [0.781, 0.804]}}], "broken_back_bonds_in_the_cell": 0}, "levels_eV": {"about": "The edges are the highest filled and lowest empty levels on the mesh, from the vacuum over the top face. The whole slab's are often states of its untreated back, so the upper half's take only levels with a third or more of their weight above about the starting slab's middle, and can jump by 1 eV or more as a level crosses that share. They are a thin slab's, which may be surface states, and aren't the bulk's ionisation energy or electron affinity.", "edges": {"r²SCAN+rVV10": {"before": {"whole_slab": [-6.61, -1.92], "upper_half": [-6.83, -1.44]}, "after": {"whole_slab": [-6.45, -1.78], "upper_half": [-6.48, -1.16]}}, "HSE06": {"before": {"whole_slab": [-7.24, -2.17], "upper_half": [-7.47, -1.27]}, "after": {"whole_slab": [-7.07, -2.01], "upper_half": [-7.11, -1.05]}}}, "rise_of_the_vacuum_level_over_the_held_atoms'_potential": {"r²SCAN+rVV10": -0.15, "RPBE": -0.12, "rev-vdW-DF2": -0.18, "HSE06": -0.16}}, "other_structures": {"others_that_r²SCAN+rVV10_relaxed_to_within_0.01_to_0.2_eV_a_cell": 6, "some_with_other_sites_or_bonds (which needn't be the next lowest)": [{"r²SCAN+rVV10_energy_above_this_one_eV_a_cell": 1.19, "added_atoms": "6 Cl bonded to 1 Si. Broken bonds of the surface's own: 1. New ones: 1."}]}, "structure": {"about": "Relaxed in r²SCAN+rVV10, in Cartesian Å, and without its 81 deepest atoms.", "cell": [[13.158, 0.0, 0.0], [-6.579, 11.395, 0.0], [0.0, 0.0, 28.0]], "added": ["Cl -2.20 8.70 10.80", "Cl 2.05 1.35 10.80", "Cl 6.73 1.34 10.80", "Cl 0.13 5.17 10.79", "Cl 8.62 5.12 10.79", "Cl 10.99 1.11 10.79"], "others": ["H 1.76 8.09 10.39", "H 5.27 5.08 10.38", "H 6.12 9.62 10.38", "O 2.06 9.01 10.34", "O 4.33 4.87 10.34", "O 6.77 8.91 10.34", "H 4.58 1.96 9.78", "H -2.03 5.75 9.78", "H -3.99 10.59 9.78", "H -0.60 10.25 9.78", "H 9.20 2.96 9.78", "H -0.58 2.69 9.78", "H 2.91 6.50 9.66", "H 4.17 9.42 9.66", "H 6.07 6.87 9.66", "N 8.74 7.61 9.09", "N 2.22 3.82 9.09", "N 2.20 11.37 9.09", "Si 8.10 6.03 9.00", "Si 10.46 0.20 9.00", "Si 1.17 5.16 9.00", "Si 3.92 4.03 9.00", "Si 1.54 9.79 9.00", "Si 7.71 8.97 9.00", "Si -2.72 7.82 8.99", "Si 1.56 2.24 8.99", "Si 7.74 1.33 8.99", "N 4.58 10.04 8.97", "N 6.41 6.20 8.97", "N 2.17 6.55 8.96", "N -2.03 6.28 8.92", "N -0.13 2.42 8.92", "N 8.73 2.70 8.92", "N -0.14 9.98 8.92", "N 4.59 2.48 8.92", "N -4.45 10.33 8.92", "N 4.39 7.60 7.66", "N 10.97 3.80 7.65", "N -2.19 11.40 7.65", "N 0.21 5.22 7.57", "N 8.53 5.17 7.57", "N 10.99 1.00 7.57", "Si -1.51 5.39 7.56", "Si 9.25 3.59 7.56", "Si -1.16 2.41 7.56", "Si 5.07 1.59 7.56", "Si -3.91 11.20 7.56", "Si -1.16 10.01 7.56", "Si 5.08 9.18 7.56", "Si 2.67 7.40 7.56", "Si 5.41 6.21 7.56", "N 6.79 1.38 7.55", "N 1.99 1.39 7.55", "N -2.20 8.62 7.55", "N 1.97 8.97 7.53", "N 6.79 9.00 7.53", "N 4.40 4.82 7.53"]}, "run_times": ["r²SCAN+rVV10 relaxation of the starting surface in our DFT code, with other functionals' single points (150 atoms): 835 s on 16 vCPUs (AMD EPYC).", "r²SCAN+rVV10 relaxations of a gas in our DFT code, with other functionals' single points, 5 runs (2 to 3 atoms): 29 to 800 s each on 8 vCPUs (AMD EPYC).", "relaxations with the treatment undone, on the learned potential PET-MAD-S (1.6): 431 s on 16 vCPUs (Intel Xeon).", "HSE06 single points in our DFT code, from r²SCAN+rVV10's states, 2 runs (144 to 150 atoms): 35 to 38 s each on one H100.", "basin hopping on the learned potentials PET-MAD-XS and PET-MAD-S (1.6), 2 runs (144 atoms): 4,223 to 4,258 s each on 16 vCPUs (AMD EPYC).", "r²SCAN+rVV10 relaxations of a coverage's candidates in our DFT code, with other functionals' single points (144 atoms): 2,318 s on 16 vCPUs (AMD EPYC).", "relaxations with a learned potential, and not DFT (144 atoms): 1 s on one shared H100.", "a look for atoms to remove, on the learned potential PET-MAD-S (1.6): 3 s on 16 vCPUs (Intel Xeon)."]}